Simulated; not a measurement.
{"material": "amorphous Mo₈₀Si₂₀", "nominal_atomic_percent": {"Mo": 80, "Si": 20}, "how_its_cells_were_made": "The learned potential PET-MAD-S 1.6 cooled 6 melts of about 100 atoms (starting temperature 2400 to 2800 K) at 27 to 30 K/ps, with its pressure corrected to DFT's, to 45% of their starting temperature, and then to 300 K in a few ps. VASP, in r²SCAN at one k-point, without spin, then relaxed each glass's atoms and volume at 0 K. So fast a quench leaves more disorder than a real glass has, and the composition may really crystallise or unmix.", "cells": 6, "density": {"method": "The volume that VASP's r²SCAN gave after the learned potential's quench.", "known_error": "Against 31 measured amorphous metals it was 3% high on average, and its root-mean-square error in a change was 9%.", "g_per_cm3": 8.92}, "resistivity": {"method": "Calculated by the Kubo–Greenwood formula, in r²SCAN without spin, by our plane-wave PAW DFT code, at 500 eV on a shifted 3×3×3 mesh. The formula's delta function is broadened to a half-width of 0.1 eV at 1/e of its height. The cells' conductivities are averaged over the axes and then over the cells. The structure is VASP's relaxed one, with no thermal motion, so the temperature enters only by the Fermi function. Spin–orbit coupling, localisation beyond the cell, and a real sample's impurities, voids and surfaces are left out.", "known_error": "It narrowly missed our bar on 93 measured amorphous metals with under 40% of Mn, Fe and Co. It was about 10% low on average, and the root-mean-square error of the logarithm was 26% (32% among films), against 53% for one constant. By a split made afterwards, the 71 that are based on transition metals give 21% against 28%, with 83% of clearly different pairs in the right order, where our bar is 85%. All ten that measure over 300 µΩ cm came out at 0.4 to 0.7 of that. Only one of the 93 held nitrogen, and none was a boride or phosphide of an early transition metal.", "numerical_tests": "In tests on other cells, a 4×4×4 mesh moved seven resistivities by −2 to +7%. In PBEsol, 200 atoms moved three glasses' by about 1%, and raised a better conductor's by 19%. Our own sum on VASP's matrix elements agreed within 3% in three cells, in r²SCAN and PBEsol.", "cautions": ["Some of these results are doubtful; see the notes after them."], "at_300_k_microohm_cm": 137.0, "its_standard_error_over_the_cells": 3.0, "by_cell_microohm_cm": {"1": 136.0, "2": 137.0, "3": 147.0, "4": 139.0, "5": 128.0, "6": 134.0}, "at_other_broadenings_microohm_cm": {"0.05 eV": 141.0, "0.2 eV": 134.0, "0.4 eV": 128.0}, "notes_on_the_results": {"cautions": ["In cells 1, 2, 3 and 6, the program found no broadening at which the conductivity is level at 300 K.", "Among the checked alloys that were calculated at 100 to 200 µΩ cm, one constant did as well as this method (22%), so a small difference from another such alloy may not be real."]}}, "thermal_conductivity": {"method": "The electrons' part is from the same Kubo–Greenwood sums, in r²SCAN without spin, by our plane-wave PAW DFT code. The vibrations' part is by the harmonic theory of Allen and Feldman, in r²SCAN without spin, by our plane-wave PAW DFT code. That relaxed the atoms of cells 1 and 2 again, and found the force constants by perturbation theory, at 500 eV and Γ with the levels smeared by 0.2 eV. They were interpolated to 4×4×4 wavevectors, and the theory's delta function was given a standard deviation of 0.6 meV. The structure is frozen at every temperature. Anharmonicity and the long free paths of sound waves are left out.", "known_error": "It failed our check on 17 totals from laboratories, with a root-mean-square error of the logarithm of 44%, against 42% for a guess from one resistivity for all. Without one paper's three Fe–Sn films, whose values are indirect, those are 27 and 39%. By a split made afterwards, the seven non-magnetic ones, all bulk glasses of Zr or Pd, give 9 and 15%, but are too few to judge by. The electrons' part has the resistivity's error. In five non-magnetic glasses the vibrations' part was 0.4 to 0.8 of what the measured total leaves after the Wiedemann–Franz law. Only room temperature was compared.", "total_at_300_k_w_per_m_k": 6.09, "electrons_part_at_300_k_w_per_m_k": 5.37, "their_lorenz_number_v2_per_k2": 2.45e-08, "vibrations_part_at_300_k_w_per_m_k": 0.72, "total_by_temperature_w_per_m_k": {"100 K": 2.33, "150 K": 3.32, "200 K": 4.26, "250 K": 5.18, "300 K": 6.09, "400 K": 7.91, "500 K": 9.76, "600 K": 11.6}}, "thermopower": {"method": "The same Kubo–Greenwood sums, in r²SCAN without spin, by our plane-wave PAW DFT code.", "known_error": "It isn't converged in the mesh or the broadening, and halving or doubling that flipped its sign in about a third of 270 alloys. In three papers' nine glasses, eight of them based on Ca or Ga, its sign was right, and its root-mean-square error was 4 µV/K, against 6 for guessing zero. It didn't follow their changes with composition.", "at_300_k_microvolt_per_k": 0.9, "its_standard_error_over_the_cells": 2.0, "at_other_broadenings_microvolt_per_k": {"0.05 eV": 2.1, "0.2 eV": 0.0}}, "density_of_states": {"method": "Our sums over the same levels, in r²SCAN without spin, by our plane-wave PAW DFT code, each broadened by exp(−x²/s²) with s = 0.15 eV, and counting both spins.", "known_error": "It wasn't checked against measurements. A measured Sommerfeld coefficient is larger than the bare one, by the electrons' coupling to vibrations and spins.", "at_the_fermi_level_per_ev_and_atom": 0.69, "bare_sommerfeld_coefficient_mj_per_k2_and_mole_of_atoms": 1.6, "by_depth_below_the_fermi_level_per_ev_and_atom": {"0.5 eV": 0.78, "1 eV": 0.85, "1.5 eV": 0.95, "2 eV": 1.04, "2.5 eV": 1.12, "3 eV": 1.13, "3.5 eV": 1.03, "4 eV": 0.9, "4.5 eV": 0.77, "5 eV": 0.6, "5.5 eV": 0.5, "6 eV": 0.37, "6.5 eV": 0.01, "7 eV": 0.0, "7.5 eV": 0.0, "8 eV": 0.01}}, "thermodynamics": {"method": "Our harmonic sums over the modes of cells 1 and 2, in r²SCAN without spin, by our plane-wave PAW DFT code, at constant volume and with no part for electrons or spins.", "known_error": "They weren't checked against measurements. They leave out anharmonicity, expansion, the glass transition and the configurational entropy.", "heat_capacity_j_per_g_k": {"100 K": 0.168, "150 K": 0.222, "200 K": 0.251, "250 K": 0.267, "300 K": 0.277, "400 K": 0.287, "500 K": 0.293, "600 K": 0.296}, "vibrational_entropy_at_300_k_j_per_k_and_mole_of_atoms": 30.2, "zero_point_energy_mev_per_atom": 37.3}, "run_times": ["r²SCAN ground state and Kubo–Greenwood sums in our DFT code, 6 runs (100 atoms): 189 to 315 s each on 16 vCPUs (AMD EPYC).", "r²SCAN relaxation, perturbation theory and Allen–Feldman sums in our DFT code, 2 runs (100 atoms): 638 to 719 s each on 16 vCPUs (AMD EPYC)."]}